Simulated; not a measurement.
{"formula": "FeV2Te4", "space_group": "C2/m", "property": "magnetic ground state among collinear orders", "method": {"name": "r²SCAN", "program": "dft", "known_error": "On metals of V to Ni other than oxides and halides in our tests, it told rightly whether a magnet has a net moment or is an antiferromagnet in 82 of 96, made strong magnets' net moments 14% too large on average, and gave moments to 13 of 22 that have no magnetic order. Its competing phases and elements may have used any of our builds. Put on one zero, their energies agreed within 0.13 meV per atom in nine of ten, but about one magnetic run in fifty ended in another state."}, "notes": ["The moments are spins alone, and a site's is that within a sphere whose radius is about 0.4 of its atom's shortest bond.", "A label such as Te1 counts that element's sites, in the structure's order.", "The values with spin–orbit coupling rest on a further run, with no atom moved and the spins started along c. All the others leave it out.", "The polarisation is averaged over about 0.1 eV.", "Moments that are too large can reverse the polarisation's sign, as they do in iron.", "In our tests r²SCAN made most magnetic metals' net moments too large, a few by over half. A weak moment can be several times too large, and even a large one may not be real.", "r²SCAN puts the magnetic metals Cr, Fe and Co too low in energy beside many of their compounds, so this crystal's energy above the hull may be too high."], "caution": "Some of these results are doubtful; see the notes after them.", "values": {"magnetic_order": "ferromagnetic", "kind_of_order_is_decided_in_this_method": false, "net_moment_μB_per_formula_unit": 7.94, "magnetisation_T": 0.55, "site_moments_μB": {"Fe": 3.31, "V": 2.15, "Te1": -0.1, "Te2": -0.05}, "with_spin_orbit": {"sizes_of_spin_moments_μB": {"Fe": 3.3, "V": 2.17}, "net_spin_moment_μB_per_formula_unit": 7.99}, "without_it_on_the_same_k_points": {"sizes_of_spin_moments_μB": {"Fe": 3.31, "V": 2.16}, "net_spin_moment_μB_per_formula_unit": 7.97}, "list_of_orders": [{"order": "parallel spins", "energy_meV_per_magnetic_atom": 0}, {"order": "spins opposed in half of the Fe–V pairs at 3.13 Å, none of the V–V pairs at 4.46 Å and all at 6.23 Å", "energy_meV_per_magnetic_atom": 18.3}, {"order": "spins opposed in none of the Fe–V pairs at 3.13 Å, all of the V–V pairs at 4.46 Å and all at 6.23 Å", "energy_meV_per_magnetic_atom": 25}, {"order": "spins opposed in all of the Fe–V pairs at 3.13 Å, half of the V–V pairs at 4.46 Å and all at 6.23 Å", "energy_meV_per_magnetic_atom": 29}, {"order": "Fe opposed to V (spins opposed in all of the Fe–V pairs at 3.13 Å, none of the V–V pairs at 4.46 Å and none at 6.23 Å)", "energy_meV_per_magnetic_atom": 35}]}, "structure": {"cell": {"a": 14.235, "b": 3.995, "c": 6.814, "beta": 119.05}, "sites": [["Fe", "2a", 0, 0, 0], ["V", "4i", 0.2506, 0, 0.2081], ["Te", "4i", 0.1124, 0, 0.7698], ["Te", "4i", 0.3638, 0, 0.7017]], "relaxed_in": "r²SCAN", "starting_structure": "a calculated one from the Alexandria database"}, "ground_state": {"method": "r²SCAN", "program": "dft", "energy_above_hull_meV_per_atom": 68}, "notes_on_the_results": {"notes": ["By their coarse meshes of k-points, the list's energies can be several meV off.", "The magnetic order is undecided, since the lowest states are too close to rank with confidence. One of them has opposed spins and no net moment, and the values are for another.", "This is the lowest state found from 14 collinear starts. The list's distances and energies, per Fe or V atom, are from rougher runs with fewer k-points, on the structure relaxed from parallel spins. With the two compared states relaxed and with the full k-points, the best other state (spins opposed in all of the Fe–V pairs at 3.13 Å, half of V–V at 4.46 Å and all at 6.23 Å) lies 1.9 meV per Fe or V atom higher. The list leaves out further states, from +34 up.", "The best other state, which lay at +29 meV per Fe or V atom in the rougher runs, has relaxed into a structure that differs from the ground state's by a strain of up to 3.2% and shifts of up to 0.12 Å. A start with parallel spins that is relaxed from there reaches no clearly lower form."]}}